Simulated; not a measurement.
{"formula": "Zr3Mn", "space_group": "Immm", "property": "relaxed structure and formation energy", "method": {"name": "r²SCAN", "program": "dft", "known_error": "On magnetic metals in our tests, it missed measured formation enthalpies by 0.08 eV per atom and volumes by 2% on average. Its competing phases and elements may have used any of our builds. Put on one zero, their energies agreed within 0.13 meV per atom in nine of ten, but about one magnetic run in fifty ended in another state."}, "notes": ["A learned potential took the relaxation's first steps, and DFT finished it. No distortion of lower symmetry was looked for, except any that an order of spins or orbitals brings, so the crystal may be unstable against one.", "The hull is built from a list of measured and predicted phases of these elements, in the same method. Most of those were relaxed by a learned potential and then loosely by DFT, which in a few left the potential's cell as it was.", "In our tests the cohesive energies of 22 transition metals missed by 0.4 eV per atom on average, and a compound carries its elements' errors in proportion.", "The states at the Fermi level are averaged over about 0.1 eV.", "A label such as Zr1 counts that element's sites, in the structure's order.", "The formation energy is relative to ω-Zr (lower in r²SCAN than its usual form) and antiferromagnetic δ-Mn (lower in r²SCAN than its usual form).", "r²SCAN can give a metal moments that are too large, or that the real one lacks, and can choose the wrong order."], "caution": "Some of these results are doubtful; see the notes after them.", "values": {"formation_energy_eV_per_atom": 0.043, "energy_above_hull_meV_per_atom": 107, "cohesive_energy_eV_per_atom": 5.03, "band_gap_eV": 0.0, "states_at_fermi_level_per_eV_per_atom": 0.97, "unenhanced_sommerfeld_coefficient_mJ_per_K2_per_mol_of_atoms": 2.28, "density_g_per_cm3": 6.38, "volume_Å3_per_atom": 21.39, "magnetic_order": "antiferromagnetic", "kind_of_order_is_decided_in_this_method": true, "net_moment_μB_per_formula_unit": 0.0, "dimensions_of_bonding": 3, "is_polar": false, "nearest_neighbours_Å": {"Zr–Mn": 3.07, "Zr–Zr": 3.07}, "neighbours": {"Zr1": "4 Mn at 3.07 Å and 8 Zr (4 at 3.13 and 4 at 3.16 Å) [cuboctahedron]", "Zr2": "8 Zr (4 at 3.07, 2 at 3.13 and 2 at 3.16 Å) and 4 Mn (2 at 3.09 and 2 at 3.20 Å) [cuboctahedron]", "Mn": "12 Zr (4 at 3.07, 4 at 3.09 and 4 at 3.20 Å) [cuboctahedron]"}, "lowest_mixture_of_other_formulas": [{"formula": "Zr", "share_of_atoms": 0.625}, {"formula": "ZrMn2", "space_group": "P6_3/mmc", "share_of_atoms": 0.375, "formation_energy_eV_per_atom": -0.171, "structure_is_from": "the Materials Project"}], "energy_above_that_mixture_meV_per_atom": 107}, "structure": {"cell": {"a": 4.271, "b": 4.402, "c": 9.102}, "sites": [["Zr", "2a", 0, 0, 0], ["Zr", "4j", 0.5, 0, 0.2552], ["Mn", "2c", 0.5, 0.5, 0]], "relaxed_in": "r²SCAN", "before_relaxation": {"source": "a calculated one from the Alexandria database", "space_group": "Imm2", "cell": {"a": 3.298, "b": 9.796, "c": 4.939}, "sites": [["Zr", "2a", 0, 0, 0], ["Zr", "4d", 0, 0.2073, 0.4996], ["Mn", "2b", 0, 0.5, 0.0371]]}}, "notes_on_the_results": {"notes": ["The crystal's relaxation moved far from the starting structure.", "The crystal's relaxation began in space group Imm2 with 4 atoms in the primitive cell, and ended within 0.03 Å of the higher symmetry of space group Immm.", "Another structure of this formula, one built by analogy with a form of Zr₃Fe, in space group Cmcm, lies 29 meV per atom below the crystal. That structure has a formation energy of 0.014 eV per atom and 21.3 Å³ per atom, and is listed with 8 atoms in its primitive cell. On its own mesh of k-points, that structure's gap is zero in r²SCAN.", "Against the structure on which the magnetic orders were first compared, the lowest one's relaxation strains the crystal by up to 15.5% and shifts atoms by up to 0.09 Å."]}, "run_times": {"relaxation_and_ground_state": ["The learned potential PET-OMat, first guess at the structure, which DFT may not use (4 atoms): 7 s on 4 vCPUs (Intel Xeon).", "r²SCAN single point, 16 runs: from 7 s (4 atoms, 384 k-points, light settings) to 59 s (8 atoms, 216 k-points, spin-polarised, light settings) on 4 vCPUs (Intel Xeon), summing to 5.8 min.", "r²SCAN single point, 14 runs (spin-polarised): from 6 s (8 atoms, 240 k-points, light settings) to 41 s (16 atoms, 144 k-points, light settings) on 16 vCPUs, summing to 4.2 min.", "r²SCAN relaxation (4 atoms, 480 k-points, 7 steps): 42 s on 4 vCPUs (Intel Xeon).", "r²SCAN relaxation, 11 runs: from 9 s (4 atoms, 432 k-points, spin-polarised, 10 steps) to 81 s (8 atoms, 512 k-points, spin-polarised, 7 steps) on 16 vCPUs, summing to 6.1 min.", "r²SCAN single point, 7 runs (4 atoms, spin-polarised, light settings): from 22 s (432 k-points) to 2.4 min (480 k-points) on 4 vCPUs (Intel Xeon), summing to 5.7 min.", "r²SCAN single point with band energies (8 atoms, 512 k-points, bands at 246 k-points, spin-polarised): 20 s on 16 vCPUs (Intel Xeon).", "Together these used 3.6 vCPU-hours."]}}